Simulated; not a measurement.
{"formula": "Rh2B", "space_group": "Pnnm", "property": "relaxed structure and formation energy", "method": {"name": "r²SCAN", "program": "dft", "known_error": "On alloys and other crystals with few anions or none in our tests, it missed measured formation enthalpies by 0.05 eV per atom and volumes by 1.5% on average. Its competing phases and elements may have used any of our builds. Put on one zero, their energies agreed within 0.13 meV per atom in nine of ten, but about one magnetic run in fifty ended in another state."}, "notes": ["A learned potential took the relaxation's first steps, and DFT finished it. No distortion of lower symmetry was looked for, except any that an order of spins or orbitals brings, so the crystal may be unstable against one.", "The hull is built from a list of measured and predicted phases of these elements, in the same method. Most of those were relaxed by a learned potential and then loosely by DFT, which in a few left the potential's cell as it was.", "In our tests the cohesive energies of 22 transition metals missed by 0.4 eV per atom on average, and a compound carries its elements' errors in proportion.", "The states at the Fermi level are averaged over about 0.1 eV.", "The formation energy is relative to fcc Rh and α-rhombohedral B."], "values": {"formation_energy_eV_per_atom": -0.296, "energy_above_hull_meV_per_atom": 19, "cohesive_energy_eV_per_atom": 5.99, "band_gap_eV": 0.0, "states_at_fermi_level_per_eV_per_atom": 0.74, "unenhanced_sommerfeld_coefficient_mJ_per_K2_per_mol_of_atoms": 1.75, "density_g_per_cm3": 10.05, "volume_Å3_per_atom": 11.93, "magnetic_order": "none", "dimensions_of_bonding": 3, "is_polar": false, "nearest_neighbours_Å": {"Rh–B": 2.1}, "neighbours": {"Rh": "3 B (2 at 2.10 and 1 at 2.13 Å) and 6 Rh (1 at 2.64, 1 at 2.75 and 4 at 2.78 Å)", "B": "6 Rh (4 at 2.10 and 2 at 2.13 Å) [BRh₆ octahedron, angles 82 to 98°]"}, "lowest_mixture_of_other_formulas": [{"formula": "Rh3B2", "space_group": "P6_3/mmc", "share_of_atoms": 0.833, "formation_energy_eV_per_atom": -0.376, "structure_is_from": "our own calculations"}, {"formula": "Rh", "share_of_atoms": 0.167}], "energy_above_that_mixture_meV_per_atom": 17}, "structure": {"cell": {"a": 4.563, "b": 4.95, "c": 3.168}, "sites": [["Rh", "4g", 0.3836, 0.2438, 0], ["B", "2a", 0, 0, 0]], "relaxed_in": "r²SCAN", "before_relaxation": {"source": "a calculated one from the Alexandria database", "space_group": "Pnnm", "cell": {"a": 4.661, "b": 4.983, "c": 3.159}, "sites": [["Rh", "4g", 0.3774, 0.244, 0], ["B", "2a", 0, 0, 0]]}}, "notes_on_the_results": {"notes": ["The crystal lies 19 meV per atom above another structure of this formula, one from our own calculations in space group P2_1/m. That structure has a formation energy of −0.316 eV per atom and 11.6 Å³ per atom, and is listed with 6 atoms in its primitive cell. On its own mesh of k-points, that structure's gap is zero in r²SCAN.", "Another structure of this formula, one from the Materials Project in space group Pnma, lies 64 meV per atom above the crystal.", "The relaxed crystal is itself among the listed phases, one from Alexandria.", "No lower state came from starting with parallel or opposed spins. The first, coarse run had moments, which died in the relaxation."]}, "run_times": {"relaxation_and_ground_state": ["The learned potential PET-MAD, first guess at the structure, which DFT may not use (6 atoms): 15 s on 4 vCPUs (AMD EPYC).", "r²SCAN single point, 12 runs: from 6 s (6 atoms, 480 k-points, light settings) to 59 s (12 atoms, 256 k-points, spin-polarised, light settings) on 4 vCPUs (Intel Xeon), summing to 3.6 min.", "r²SCAN single point (12 atoms, 240 k-points, spin-polarised, light settings): 7 s on 16 vCPUs (Intel Xeon).", "r²SCAN relaxation, 2 runs (6 atoms, 480 k-points, spin-polarised, 10 steps): 16 to 19 s each on 16 vCPUs (Intel Xeon).", "r²SCAN single point with band energies (6 atoms, 576 k-points, bands at 492 k-points): 8 s on 16 vCPUs (Intel Xeon).", "Together these used 29 vCPU-minutes."]}}